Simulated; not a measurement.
{"material": "amorphous SiO₂/largely crystalline HfO₂ with an oxide layer of 75% Nd and 25% Sr", "family": "dipole layers between amorphous silica and largely crystalline hafnia", "design": {"dopant": "Nd", "codopant": "Sr", "share": 25}, "added_cations_1e14_per_cm2": {"Nd": 5.44, "Sr": 1.81}, "method": "Learned potentials made this structure. NEP89 quenched the two films, and PET-MAD relaxed them, and then, with every mass set to 25 u, melted the middle of the stack at 5000 K, held it at 3200 K for 4.5 ps, cooled it to 1400 K in 9 ps and then to 100 K, and relaxed it. r²SCAN in our DFT code at 500 eV (PAW, Γ point, dipole correction) then relaxed it for up to 12 steps, towards 0.12 eV/Å. Atoms tagged 0 stayed where the potentials put them, and those tagged 2 moved as one body. The undoped stacks' and crystalline oxides' values were calculated beforehand in our DFT code, with the same PAW files. A threshold shift is the vacuum step of a blank, which is the same stack with a layer of HfO₂, less this stack's. The learned potential is poor for open 4f shells, so it melted La in place of Nd, and only the DFT relaxation tells the two apart. There Nd is trivalent, with its 4f electrons held in the core, so their levels are left out of the gap.", "check_against_measurements": "This method missed its check: for six elements, differences between mean shifts were 0.32 V off, where 0.25 was allowed and predicting no change gives 0.44. That supports a large change's direction, and not its size. The other quantities are unchecked. No measured shift was compared for Nd. Measured with Sr alone, in other stacks: the most negative of five caps of unknown dose (Kirsch et al., Applied Physics Letters, 2008), whose shifts were 0.25 to 0.6 V in size (Sivasubramani et al., VLSI Symposium 2007).", "limits": "There is no silicon channel, gate metal or fixed charge, and the layer was put at the interface by hand. The potentials have no explicit long-range electrostatics. PET-MAD's energies favour large dipoles more than r²SCAN's do, so it probably exaggerates differences between layers. The slab's free faces can set its gap. The melt's height is fixed by an assumed volume for each oxide, which the added thickness mostly repeats.", "note": "This is one small glass. Its step scatters from glass to glass by 0.6 to 1.2 V, depending on the layer, so only the mean of many is a prediction. A state's shares are as our DFT code divides it among the atoms, and another division would give other shares.", "caution": "Some of these results are doubtful; see the notes after them.", "zero_of_the_shifts": "The blank only adds HfO₂ to HfO₂, which should shift nothing, yet its vacuum step lies 0.26 ± 0.05 V from that of the stack with no layer, for an unknown cause. So the zero of these shifts is unsure by about that much, and those from the blank were mostly more negative than the measured ones.", "threshold_shift_of_all_cells_V": {"mean": -0.916, "standard_error": 0.079, "cells": 127, "mean_from_the_stack_with_no_layer": -0.652}, "r2SCAN": {"vacuum_step_hafnia_less_silica_eV": 1.246, "slab_gap_eV": 2.998, "highest_filled_state_shares": {"O": 0.95, "Si": 0.0, "Hf": 0.05, "Sr": 0.0, "Nd": 0.0}, "lowest_empty_state_shares": {"O": 0.68, "Si": 0.12, "Hf": 0.05, "Sr": 0.04, "Nd": 0.12}, "threshold_shift_V": -2.868, "largest_force_left_eV_per_angstrom": 0.092, "dopants": {"Nd": {"effective_coordination_number": 5.31, "oxygen_bond_angstrom": 2.388, "share_of_its_oxygens_on_Si": 0.43, "share_of_its_oxygens_on_Hf": 0.68}, "Sr": {"effective_coordination_number": 5.06, "oxygen_bond_angstrom": 2.473, "share_of_its_oxygens_on_Si": 0.7, "share_of_its_oxygens_on_Hf": 0.3}}, "Si_O_Si_bridges": 42, "oxygens_on_one_Si": 12, "O_O_bonds": 0}, "structure_from_the_learned_potentials": {"cell_angstrom": [10.5, 10.5, 29.0], "elements": "O Si O Si O O O Si Si Si Si O O O O O O O Si O O O O O O O O Si Si O O O Si Si Si Si O O O O O Si O Si Si O O Si O O O Si Si Si O O Si O O O O O O O O O O Si Si O O Si O O O O Hf O Hf O Hf O O O O O O O Hf O O O O Hf O Hf Hf Hf Hf Hf O O O O O O O O Hf Hf O O O O O O O O Hf Hf O O Hf O Hf O O Hf O Hf O Hf O O Hf O Hf O Hf Hf O Hf O O O O Sr Nd O O O O O Nd Nd Nd Nd O O Nd Sr O O", "tags": "1110001101110111100011001101110100101100111100011110000000010000010000011221121111111212211212212211222212111121112221121222222221121121221211221111111111111111111", "positions_angstrom": [[9.473, 2.228, 11.831], [3.675, 1.564, 11.745], [6.897, 2.264, 10.003], [8.991, 2.382, 6.177], [5.299, 9.043, 7.077], [9.316, 6.219, 5.091], [5.097, 0.811, 11.442], [9.21, 0.785, 11.146], [4.609, 7.704, 7.66], [2.558, 4.101, 11.298], [6.563, 1.483, 11.438], [1.582, 9.804, 9.306], [9.418, 9.768, 7.439], [10.442, 10.318, 11.474], [6.808, 5.644, 9.391], [5.522, 6.29, 11.486], [4.278, 5.217, 9.374], [3.86, 3.095, 7.965], [1.38, 1.75, 6.536], [6.755, 5.609, 5.084], [0.802, 6.327, 17.369], [4.851, 7.685, 9.269], [10.026, 8.776, 5.09], [5.055, 3.831, 5.825], [9.664, 4.567, 12.799], [9.013, 0.903, 9.532], [8.08, 2.36, 7.531], [5.379, 6.268, 9.89], [10.467, 3.107, 12.781], [1.729, 8.353, 11.58], [10.437, 7.407, 7.289], [6.689, 2.599, 12.565], [5.292, 5.45, 5.758], [2.692, 6.386, 6.108], [2.489, 0.603, 9.107], [8.342, 5.941, 8.717], [9.989, 5.302, 15.345], [9.212, 5.34, 9.9], [0.071, 2.704, 6.45], [8.96, 0.892, 5.473], [2.087, 4.158, 9.708], [0.863, 5.194, 16.215], [1.298, 3.342, 11.948], [0.845, 9.247, 10.625], [9.948, 10.167, 5.941], [8.339, 5.241, 7.276], [8.464, 3.611, 5.258], [7.667, 1.442, 8.778], [7.717, 0.335, 11.676], [3.118, 1.078, 13.151], [3.876, 3.185, 11.599], [4.161, 2.634, 6.443], [5.199, 0.071, 7.592], [8.218, 5.172, 5.657], [0.951, 0.298, 5.938], [2.693, 2.35, 5.771], [10.4, 7.28, 5.658], [2.547, 5.174, 7.202], [3.906, 0.121, 8.57], [10.216, 8.346, 9.803], [8.208, 7.57, 8.558], [5.4, 6.366, 7.124], [3.919, 6.022, 5.074], [6.625, 0.3, 8.299], [1.715, 1.569, 8.1], [2.624, 1.222, 10.576], [4.995, 1.237, 6.465], [9.597, 8.398, 8.289], [3.162, 4.442, 8.529], [3.12, 7.67, 7.002], [1.366, 6.71, 5.257], [9.229, 5.701, 13.997], [9.788, 7.09, 13.438], [1.839, 9.706, 23.922], [1.84, 6.208, 23.926], [8.945, 7.144, 19.035], [4.928, 4.539, 19.422], [1.838, 2.706, 23.922], [10.216, 1.745, 15.987], [0.391, 6.042, 20.281], [1.686, 0.078, 18.32], [1.644, 0.748, 16.125], [7.111, 4.865, 19.384], [8.148, 8.294, 16.34], [9.404, 0.227, 15.091], [4.244, 4.458, 21.912], [5.649, 3.082, 17.805], [9.494, 4.464, 21.911], [2.99, 7.957, 23.497], [3.499, 9.894, 18.733], [7.826, 2.072, 19.269], [9.498, 7.956, 21.913], [5.5, 8.023, 18.054], [2.987, 0.956, 23.494], [6.765, 0.959, 22.109], [4.379, 8.161, 19.778], [0.404, 9.706, 22.392], [5.655, 6.208, 22.396], [7.512, 8.232, 18.14], [0.623, 7.64, 19.04], [9.491, 0.963, 21.91], [1.519, 4.458, 22.108], [9.53, 9.71, 23.86], [9.528, 2.711, 23.862], [5.665, 9.586, 20.341], [9.532, 6.208, 23.868], [5.197, 6.342, 20.253], [0.288, 2.466, 20.318], [9.275, 0.886, 19.711], [8.94, 5.341, 19.995], [6.769, 4.459, 22.106], [8.418, 2.558, 16.259], [7.508, 5.296, 16.766], [0.97, 8.907, 17.355], [4.24, 0.958, 21.912], [7.091, 6.208, 23.925], [4.281, 9.709, 23.87], [9.616, 4.18, 18.613], [3.062, 0.174, 14.915], [8.236, 0.958, 23.494], [0.507, 9.705, 19.88], [4.281, 6.206, 23.865], [8.24, 7.957, 23.496], [1.524, 7.957, 22.106], [2.987, 4.456, 23.496], [7.088, 2.71, 23.923], [6.771, 7.956, 22.108], [5.651, 2.709, 22.396], [7.09, 9.707, 23.923], [7.667, 3.597, 17.832], [10.383, 1.27, 18.03], [5.652, 9.707, 22.397], [4.906, 6.944, 14.741], [8.108, 9.938, 18.887], [0.402, 2.708, 22.393], [5.316, 2.843, 20.346], [8.238, 4.458, 23.496], [1.516, 0.957, 22.105], [1.23, 3.424, 18.871], [0.404, 6.209, 22.396], [4.682, 5.409, 17.072], [6.075, 5.475, 15.487], [4.246, 7.964, 21.915], [4.278, 2.708, 23.864], [7.62, 5.535, 13.9], [2.243, 5.46, 15.41], [6.742, 1.629, 14.864], [5.373, 0.986, 19.148], [2.625, 5.564, 11.918], [4.614, 0.877, 15.8], [2.958, 4.415, 18.926], [2.806, 8.744, 14.724], [2.519, 1.943, 18.421], [3.672, 3.345, 16.448], [3.336, 7.262, 16.709], [7.339, 4.616, 11.652], [10.096, 8.648, 15.405], [0.258, 2.596, 14.227], [2.599, 7.447, 19.121], [3.687, 7.334, 12.934], [0.37, 6.325, 11.297], [0.984, 3.639, 16.774], [5.403, 3.732, 14.947]]}, "structure_after_r2SCAN": {"cell_angstrom": [10.5, 10.5, 29.0], "elements": "O Si O Si O O O Si Si Si Si O O O O O O O Si O O O O O O O O Si Si O O O Si Si Si Si O O O O O Si O Si Si O O Si O O O Si Si Si O O Si O O O O O O O O O O Si Si O O Si O O O O Hf O Hf O Hf O O O O O O O Hf O O O O Hf O Hf Hf Hf Hf Hf O O O O O O O O Hf Hf O O O O O O O O Hf Hf O O Hf O Hf O O Hf O Hf O Hf O O Hf O Hf O Hf Hf O Hf O O O O Sr Nd O O O O O Nd Nd Nd Nd O O Nd Sr O O", "tags": "1110001101110111100011001101110100101100111100011110000000010000010000011221121111111212211212212211222212111121112221121222222221121121221211221111111111111111111", "positions_angstrom": [[9.433, 2.34, 11.785], [3.656, 1.662, 11.748], [6.856, 2.314, 9.958], [8.991, 2.382, 6.177], [5.299, 9.043, 7.077], [9.316, 6.219, 5.091], [5.094, 0.937, 11.49], [9.183, 0.874, 11.153], [4.609, 7.704, 7.66], [2.496, 4.158, 11.24], [6.552, 1.621, 11.437], [1.596, 9.828, 9.362], [9.418, 9.768, 7.439], [10.407, 10.393, 11.478], [6.809, 5.687, 9.452], [5.454, 6.279, 11.538], [4.275, 5.224, 9.357], [3.86, 3.095, 7.965], [1.38, 1.75, 6.536], [6.755, 5.609, 5.084], [1.072, 6.299, 17.369], [4.844, 7.681, 9.262], [10.026, 8.776, 5.09], [5.055, 3.831, 5.825], [9.608, 4.683, 12.831], [8.988, 0.93, 9.533], [8.08, 2.36, 7.531], [5.348, 6.277, 9.94], [10.407, 3.219, 12.752], [1.658, 8.408, 11.665], [10.437, 7.407, 7.289], [6.689, 2.777, 12.522], [5.292, 5.45, 5.758], [2.692, 6.386, 6.108], [2.498, 0.62, 9.122], [8.342, 5.941, 8.717], [10.023, 5.371, 15.389], [9.224, 5.358, 9.895], [0.071, 2.704, 6.45], [8.96, 0.892, 5.473], [2.054, 4.137, 9.647], [0.999, 5.321, 16.094], [1.224, 3.448, 11.898], [0.82, 9.296, 10.671], [9.948, 10.167, 5.941], [8.339, 5.241, 7.276], [8.464, 3.611, 5.258], [7.643, 1.462, 8.787], [7.688, 0.459, 11.696], [3.047, 1.169, 13.124], [3.82, 3.281, 11.606], [4.161, 2.634, 6.443], [5.199, 0.071, 7.592], [8.218, 5.172, 5.657], [0.951, 0.298, 5.938], [2.693, 2.35, 5.771], [10.4, 7.28, 5.658], [2.547, 5.174, 7.202], [3.906, 0.121, 8.57], [10.206, 8.398, 9.802], [8.208, 7.57, 8.558], [5.4, 6.366, 7.124], [3.919, 6.022, 5.074], [6.625, 0.3, 8.299], [1.715, 1.569, 8.1], [2.645, 1.302, 10.551], [4.995, 1.237, 6.465], [9.597, 8.398, 8.289], [3.162, 4.442, 8.529], [3.12, 7.67, 7.002], [1.366, 6.71, 5.257], [9.238, 5.831, 14.073], [9.854, 7.203, 13.52], [1.953, 9.775, 23.859], [1.954, 6.277, 23.864], [9.094, 7.141, 18.948], [4.974, 4.607, 19.464], [1.952, 2.774, 23.86], [10.184, 1.854, 15.934], [0.516, 6.046, 20.209], [1.713, 0.098, 18.201], [1.55, 0.719, 16.004], [7.215, 4.872, 19.403], [8.317, 8.269, 16.246], [9.325, 0.364, 15.067], [4.358, 4.527, 21.85], [5.673, 3.113, 17.78], [9.608, 4.532, 21.849], [3.104, 8.025, 23.435], [3.535, 9.877, 18.526], [7.864, 2.026, 19.144], [9.612, 8.025, 21.85], [5.609, 8.051, 17.972], [3.101, 1.025, 23.432], [6.879, 1.028, 22.046], [4.515, 8.212, 19.721], [0.518, 9.775, 22.33], [5.769, 6.276, 22.334], [7.653, 8.204, 18.032], [0.731, 7.666, 19.023], [9.605, 1.031, 21.847], [1.633, 4.527, 22.045], [9.644, 9.779, 23.798], [9.642, 2.779, 23.8], [5.725, 9.707, 20.243], [9.646, 6.277, 23.806], [5.342, 6.422, 20.201], [0.393, 2.527, 20.244], [9.334, 0.913, 19.649], [9.065, 5.356, 19.936], [6.883, 4.528, 22.044], [8.429, 2.732, 16.176], [7.487, 5.416, 16.842], [1.039, 8.878, 17.274], [4.354, 1.026, 21.85], [7.205, 6.276, 23.863], [4.395, 9.778, 23.808], [9.694, 4.195, 18.516], [3.041, 0.258, 14.87], [8.35, 1.027, 23.432], [0.636, 9.755, 19.788], [4.395, 6.274, 23.803], [8.354, 8.026, 23.434], [1.638, 8.026, 22.044], [3.101, 4.524, 23.434], [7.202, 2.779, 23.861], [6.885, 8.025, 22.046], [5.765, 2.778, 22.334], [7.204, 9.775, 23.86], [7.685, 3.64, 17.836], [10.465, 1.393, 17.966], [5.766, 9.776, 22.335], [4.941, 7.11, 14.836], [8.35, 9.871, 18.787], [0.516, 2.777, 22.331], [5.425, 2.91, 20.314], [8.352, 4.527, 23.433], [1.63, 1.026, 22.043], [1.28, 3.454, 18.771], [0.518, 6.278, 22.334], [4.626, 5.491, 17.08], [6.053, 5.606, 15.568], [4.36, 8.032, 21.853], [4.392, 2.776, 23.802], [7.628, 5.701, 13.942], [2.212, 5.808, 15.104], [6.709, 1.777, 14.867], [5.154, 1.084, 19.15], [2.55, 5.644, 11.766], [4.536, 1.05, 15.776], [3.038, 4.366, 18.923], [2.754, 8.827, 14.76], [2.621, 1.939, 18.288], [3.762, 3.395, 16.52], [3.376, 7.427, 16.772], [7.32, 4.805, 11.764], [10.206, 8.844, 15.326], [0.236, 2.668, 14.17], [2.72, 7.494, 19.109], [3.403, 7.134, 13.272], [0.308, 6.396, 11.333], [1.223, 3.754, 16.595], [5.408, 3.886, 14.922]]}, "notes_on_the_results": {"known_limit": "Where our DFT code holds a lanthanide's 4f shell in the core, it uses pslibrary's PAW files with an added f projector. That projector was set by agreement with VASP, so a repeat in VASP isn't wholly independent. "}, "run_times": ["melt and quench of 2 cells with the learned potential PET-MAD, 64 runs (163 atoms): 2,033 to 6,012 s each on 4 vCPUs (AMD EPYC, Intel Xeon).", "r²SCAN relaxation in our DFT code, 127 runs (163 atoms): 137 to 803 s each on 16 vCPUs (AMD EPYC, Intel Xeon).", "HSE06 single point in our DFT code, 4 runs (163 atoms): 498 to 912 s each on 16 vCPUs (AMD EPYC, Intel Xeon)."]}